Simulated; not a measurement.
{"material": "amorphous Si₇₃Ge₂₇ oxide", "nominal_atomic_percent": {"Ge": 9.0, "O": 66.67, "Si": 24.33}, "how_its_cells_were_made": "The learned potential PET-MAD-S 1.6 cooled 6 melts of about 100 atoms (starting temperature 4200 to 4500 K) at 93 to 99 K/ps, with its pressure corrected to DFT's, to 45% of their starting temperature, and then to 300 K in a few ps. VASP, in r²SCAN+rVV10 without spin, then relaxed each glass's atoms and volume at 0 K. Springs kept the hot anions from pairing. So fast a quench leaves more disorder than a real glass has, and the composition may really crystallise or unmix.", "cell": "Number 5 of 6. One cell's values scatter about the glass's.", "atoms_in_the_cell": {"Ge": 9, "O": 66, "Si": 24}, "structure": {"method": "A learned potential's quench, last relaxed in r²SCAN+rVV10 by our DFT code.", "cubic_cell_side_angstrom": 11.216, "positions_angstrom": {"Ge": [[4.84, 10.5, 1.75], [2.74, 2.29, 0.83], [9.75, 5.61, 6.85], [0.76, 5.55, 8.97], [0.74, 6.92, 2.15], [7.62, 10.01, 2.66], [10.08, 0.04, 1.28], [3.37, 6.2, 4.92], [10.01, 10.39, 9.48]], "O": [[9.58, 1.49, 2.11], [7.63, 2.42, 0.65], [5.63, 3.88, 6.77], [10.72, 4.6, 5.82], [4.4, 8.85, 2.11], [5.76, 1.58, 5.3], [7.03, 8.42, 3.12], [2.27, 9.86, 3.25], [4.37, 10.54, 0.03], [7.92, 9.88, 6.57], [9.68, 0.5, 5.81], [10.8, 11.1, 8.13], [6.05, 10.84, 8.26], [1.08, 2.74, 1.03], [10.02, 0.32, 10.79], [10.4, 6.05, 8.42], [0.31, 7.6, 3.72], [3.24, 1.41, 4.95], [9.95, 3.68, 0.59], [3.99, 5.84, 6.49], [0.53, 5.22, 1.8], [4.43, 10.76, 6.22], [1.5, 7.01, 9.58], [4.82, 11.1, 3.48], [10.89, 8.93, 9.74], [9.22, 7.04, 3.33], [8.3, 2.99, 9.45], [5.49, 6.04, 8.51], [3.6, 7.88, 4.5], [3.67, 3.56, 1.53], [3.15, 2.1, 10.38], [2.89, 0.78, 1.77], [3.92, 4.03, 8.68], [9.79, 9.31, 4.74], [5.72, 2.51, 10.01], [8.52, 3.86, 2.71], [9.68, 7.08, 5.92], [10.09, 2.4, 7.61], [7.52, 2.1, 7.16], [6.55, 10.75, 1.52], [0.76, 4.51, 10.36], [3.46, 10.46, 8.75], [0.5, 10.83, 1.61], [4.29, 1.55, 8.02], [6.39, 7.24, 10.64], [5.9, 3.68, 2.82], [7.46, 3.48, 4.98], [0.94, 1.18, 6.39], [6.87, 4.7, 10.81], [3.93, 5.15, 3.66], [2.14, 9.23, 10.73], [2.44, 7.27, 2.25], [7.68, 6.42, 1.42], [7.0, 5.8, 3.85], [8.35, 10.04, 9.18], [8.45, 4.57, 7.33], [9.14, 9.88, 1.79], [0.22, 7.74, 0.69], [4.33, 8.25, 9.62], [5.14, 5.73, 1.31], [1.47, 4.74, 7.59], [6.63, 8.3, 8.21], [1.68, 5.91, 5.19], [1.06, 1.04, 3.74], [7.83, 10.91, 4.13], [1.65, 3.34, 5.19]], "Si": [[10.09, 7.74, 4.48], [1.69, 1.74, 5.08], [7.25, 9.78, 8.03], [4.59, 0.54, 4.93], [7.68, 6.95, 2.92], [5.68, 7.47, 9.21], [4.75, 4.94, 7.6], [7.11, 3.14, 10.52], [7.22, 4.2, 3.59], [1.1, 4.63, 5.98], [8.63, 3.03, 7.88], [0.28, 4.11, 0.63], [6.52, 2.75, 6.06], [6.48, 6.01, 0.43], [1.66, 0.02, 2.64], [4.63, 4.56, 2.34], [8.92, 2.85, 1.52], [4.27, 2.56, 9.28], [10.67, 1.01, 6.99], [4.54, 11.18, 7.79], [3.6, 9.61, 10.13], [3.15, 8.49, 3.05], [0.9, 8.22, 10.51], [8.8, 10.45, 5.34]]}}, "density": {"method": "The volume that VASP's r²SCAN+rVV10 gave after the learned potential's quench.", "known_error": "It was 4% from the measured density (root mean square) in 45 oxide glasses and dense films.", "g_per_cm3": 2.81}, "thermal_conductivity": {"method": "Calculated by the harmonic theory of Allen and Feldman, in r²SCAN+rVV10 without spin, by our plane-wave PAW DFT code. That relaxed the cell's atoms again at its volume, to 0.003 eV/Å, and found its force constants by perturbation theory, at 500 eV and Γ. They were interpolated to 4×4×4 wavevectors, with the long-ranged forces of the Born charges. A mode's diffusivity sums its couplings to the others by the heat flux, and we gave that sum's delta function a Gaussian's standard deviation of 1.4 meV, which is four spacings of the lower half of the modes. The modes have Bose–Einstein statistics, and the structure is frozen at every temperature. Anharmonicity, the long free paths of sound waves, any electrons' heat and a film's interfaces are left out.", "known_error": "It usually reads low, and it failed its check on films. For about 55 bulk oxide glasses at room temperature, it gave a median 0.8 of the measured value, and 0.65 to 1.1 for eight in ten. About a quarter of those were measured as diffusivities, which we multiplied by our own heat capacities. For 19 oxide and nitride films the median was 0.8 too, but that range was 0.5 to 1.6, and it predicted the changes between one laboratory's films no better than assuming none. In–Zn and In–Ga–Zn oxides read 0.45 to 0.75, and no oxide of Hf or Zr could be checked. Other temperatures are nearly unchecked, and the cold values can be much lower still, as Si₃N₄'s was at 100 K.", "cautions": ["Some of these results are doubtful; see the notes after them."], "at_300_k_w_per_m_k": 0.894, "along_x_y_and_z_at_300_k_w_per_m_k": [0.821, 0.864, 0.997], "by_temperature_w_per_m_k": {"100 K": 0.511, "150 K": 0.671, "200 K": 0.772, "250 K": 0.842, "300 K": 0.894, "400 K": 0.965, "500 K": 1.01, "600 K": 1.04}, "notes_on_the_results": {"cautions": ["In this cell, some interpolated modes away from Γ are imaginary, and are left out."]}}, "dielectric_response": {"method": "Perturbation theory in r²SCAN+rVV10 by our DFT code, on a shifted 2×2×2 mesh, with the ions' part from the harmonic modes at Γ. One soft mode can dominate that part in a cell.", "known_error": "These weren't themselves checked against measurements. In 356 oxide cells both constants were a median 2% above those of a method in VASP, whose static constant erred by about 25% against measured oxides. That one was 1.6 to 1.8 times too high for five of nine films with much La or Zr, and only 0.4 to 0.6 of the four highest measured constants, those of Nb₂O₅, SrTa₂O₆, LaLuO₃ and a bismuth borate.", "electronic_dielectric_constant": 2.37, "static_dielectric_constant": 4.74, "mean_born_charges_e": {"Ge": 3.3, "O": -1.66, "Si": 3.32}}, "run_times": ["r²SCAN+rVV10 relaxation, perturbation theory with a field and Allen–Feldman sums in our DFT code (99 atoms): 454 s on 16 vCPUs (AMD EPYC)."]}